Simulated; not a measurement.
{"formula": "NaSrBiSe3", "space_group": "P2_1/m", "property": "orbital make-up of the electronic states", "method": {"name": "r²SCAN+rVV10, with Löwdin's projections of the states", "program": "our DFT code", "known_error": "In our tests on 61 crystals, our DFT code and VASP agreed within 0.05 eV on a centre and 1 point on a share nine times in ten, but another choice of orbitals often changes a share by 10 to 60% of itself, and typically moves a centre by 0.1 eV, or by 0.3 for an early metal's d and 0.7 for a metal's p."}, "notes": ["Our DFT code projects the states on free atoms' orbitals, made orthogonal by Löwdin's method, and our own script averages over energy, so counts and shares are approximate.", "A shell's centre is the mean energy of the middle 80% of its filled states, over all its element's atoms, and its marks are the means around their 10% and 90% points. Its count includes its share of the bonds, so a formally empty shell has one too.", "Energies are from the valence-band top, and states are counted down to −17 eV. A shell may have gaps between its marks, so its centre is a mean and needn't be a level. Weight in a distant band can pull a mark far out, and the centre too.", "The shares of the highest filled and the lowest empty state are means over any states that are degenerate with them. Those within 0.3 eV can differ, since a flatter band nearby can outweigh that state.", "The rest of the states lies in shells that aren't named, such as most elements' outer s, or in no orbital, as between the atoms. Most metals' empty p shells aren't projected on, so their neighbours' counts and shares take in part of that weight.", "The empty d shell of Sr is projected on for the shares, and not for the counts.", "The d shell of Sr is wide enough to take in part of the neighbours' states, so its weight in the filled states can be too high.", "These states are calculated without spin–orbit coupling, which would split Bi 6p and Se 4p.", "The remaining notes are on the crystal's structure and ground state.", "Without spin–orbit coupling, the gap in r²SCAN+rVV10 of a compound of Pb, Bi or Po can be far wider than the real one, as it is in PbTe and Bi₂Te₃.", "With spin–orbit coupling a gap in r²SCAN+rVV10 is usually too narrow, so it needn't be nearer the real one than the gap without."], "values": {"filled_shells": {"Bi 6s": {"electrons_per_atom": 2.0, "centre_eV": -9.85, "lower_mark_eV": -12.8, "upper_mark_eV": -3.5}, "Bi 6p": {"electrons_per_atom": 2.3, "centre_eV": null, "lower_mark_eV": null, "upper_mark_eV": -1.9}, "Se 4p": {"electrons_per_atom": 5.0, "centre_eV": -1.41, "lower_mark_eV": -3.2, "upper_mark_eV": -0.4}}, "shares_within_0.3_eV_of_the_valence_band_top_percent": {"Se 4p": 83, "Bi 6s": 9, "Sr 4d": 5, "Bi 6p": 1, "the rest": 2}, "shares_within_0.3_eV_of_the_conduction_band_bottom_percent": {"Bi 6p": 60, "Se 4p": 18, "Sr 4d": 2, "the rest": 19}, "shares_of_the_highest_filled_state_percent": {"Se 4p": 83, "Bi 6s": 11, "Sr 4d": 3, "Bi 6p": 1, "the rest": 2}, "shares_of_the_lowest_empty_state_percent": {"Bi 6p": 64, "Se 4p": 13, "Sr 4d": 2, "the rest": 22}}, "structure": {"cell": {"a": 7.483, "b": 4.271, "c": 10.503, "beta": 89.98}, "sites": [["Na", "2e", 0.2501, 0.25, 0.0028], ["Sr", "2e", 0.5842, 0.25, 0.3274], ["Bi", "2e", 0.905, 0.25, 0.6841], ["Se", "2e", 0.2424, 0.25, 0.4951], ["Se", "2e", 0.5979, 0.25, 0.8341], ["Se", "2e", 0.93, 0.25, 0.1703]], "relaxed_in": "r²SCAN+rVV10", "starting_structure": "a calculated one from the Alexandria database"}, "ground_state": {"method": "r²SCAN+rVV10", "program": "our DFT code", "energy_above_hull_meV_per_atom": 27, "magnetic_order": "none"}, "notes_on_the_results": {"notes": ["Part of Bi 6p lies far down, among the s bands, which pull its lower mark down to −9.9 eV, and can pull its centre too, which comes out at −3.39 eV, so neither is given as a value."]}, "run_times": {"this_property": ["Our DFT code, r²SCAN+rVV10 single point with density of states, 2 runs (12 atoms, 72 k-points, 624-point k-mesh for the density of states): 48 to 53 s each on 16 vCPUs (Intel Xeon).", "Of these, the runs added for the analysis of the shells (methods run: r²SCAN+rVV10) used 13 vCPU-minutes.", "Of these, the runs added for the analysis of the band edges (methods run: r²SCAN+rVV10) used 14 vCPU-minutes.", "A calculation may also rest on runs that weren't added for it."]}}